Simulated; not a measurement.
{"formula": "W2MoTe2Se2S2", "space_group": "P3m1", "property": "orbital make-up of the electronic states", "method": {"name": "r²SCAN+rVV10, with Löwdin's projections of the states", "program": "our DFT code", "known_error": "In our tests on 61 crystals, our DFT code and VASP agreed within 0.05 eV on a centre and 1 point on a share nine times in ten, but another choice of orbitals often changes a share by 10 to 60% of itself, and typically moves a centre by 0.1 eV, or by 0.3 for an early metal's d and 0.7 for a metal's p."}, "notes": ["Our DFT code projects the states on free atoms' orbitals, made orthogonal by Löwdin's method, and our own script averages over energy, so counts and shares are approximate.", "A shell's centre is the mean energy of the middle 80% of its filled states, over all its element's atoms, and its marks are the means around their 10% and 90% points. Its count includes its share of the bonds, so a formally empty shell has one too.", "Energies are from the valence-band top, and states are counted down to −17 eV. A shell may have gaps between its marks, so its centre is a mean and needn't be a level. Weight in a distant band can pull a mark far out, and the centre too.", "The shares of the highest filled and the lowest empty state are means over any states that are degenerate with them. Those within 0.3 eV can differ, since a flatter band nearby can outweigh that state.", "The rest of the states lies in shells that aren't named, such as most elements' outer s, or in no orbital, as between the atoms. Most metals' empty p shells aren't projected on, so their neighbours' counts and shares take in part of that weight.", "These states are calculated without spin–orbit coupling, which would split Se 4p, Te 5p and W 5d, and could mix or swap the make-up of the band edges."], "caution": "The crystal's structure or ground state is in some doubt; see the notes after the results.", "values": {"filled_shells": {"W 5d": {"electrons_per_atom": 5.1, "centre_eV": -3.39, "lower_mark_eV": -8.4, "upper_mark_eV": -0.8}, "Mo 4d": {"electrons_per_atom": 5.2, "centre_eV": -3.38, "lower_mark_eV": -7.9, "upper_mark_eV": -1.3}, "Te 5s": {"electrons_per_atom": 1.8, "centre_eV": -11.44, "lower_mark_eV": -13.2, "upper_mark_eV": -5.7}, "Te 5p": {"electrons_per_atom": 4.1, "centre_eV": -3.44, "lower_mark_eV": -6.5, "upper_mark_eV": -0.8}, "Se 4p": {"electrons_per_atom": 4.2, "centre_eV": -3.88, "lower_mark_eV": -6.0, "upper_mark_eV": -1.8}, "S 3p": {"electrons_per_atom": 4.3, "centre_eV": -4.73, "lower_mark_eV": -7.0, "upper_mark_eV": -2.6}}, "shares_within_0.3_eV_of_the_valence_band_top_percent": {"Te 5p": 59, "W 5d": 35, "the rest": 6}, "shares_within_0.3_eV_of_the_conduction_band_bottom_percent": {"W 5d": 84, "S 3p": 6, "Te 5p": 1, "the rest": 9}, "shares_of_the_highest_filled_state_percent": {"Te 5p": 93, "W 5d": 4, "the rest": 3}, "shares_of_the_lowest_empty_state_percent": {"W 5d": 85, "S 3p": 4, "the rest": 10}}, "structure": {"cell": {"a": 3.325, "c": 20.586}, "sites": [["W", "1a", 0, 0, 0], ["W", "1b", "1/3", "2/3", 0.326], ["Mo", "1a", 0, 0, 0.6335], ["Te", "1b", "1/3", "2/3", 0.0918], ["Te", "1b", "1/3", "2/3", 0.9083], ["Se", "1b", "1/3", "2/3", 0.5533], ["Se", "1b", "1/3", "2/3", 0.7136], ["S", "1a", 0, 0, 0.2524], ["S", "1a", 0, 0, 0.3995]], "relaxed_in": "r²SCAN+rVV10", "starting_structure": "a calculated one from the Alexandria database"}, "ground_state": {"method": "r²SCAN+rVV10", "program": "our DFT code", "energy_above_hull_meV_per_atom": 98, "magnetic_order": "none"}, "notes_on_the_results": {"notes": ["The remaining notes are on the crystal's structure and ground state.", "Another structure of this formula, one from the Materials Project in space group P3m1 too but with its atoms arranged differently, lies 10 meV per atom below the crystal.", "In r²SCAN+rVV10, a gap as narrow as this crystal's is often half the real one, or less.", "Spin–orbit coupling takes the ground state's density of states at the Fermi level from 0.00 to 0.04 per eV per atom."]}, "run_times": {"this_property": ["Our DFT code, r²SCAN+rVV10 single point with density of states (9 atoms, 432 k-points, 1,083-point k-mesh for the density of states): 34 s on 16 vCPUs (Intel Xeon)."]}}